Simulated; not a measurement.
{"formula": "VFe3Ga", "space_group": "Cmcm", "property": "orbital make-up of the electronic states", "method": {"name": "r²SCAN, with Löwdin's projections of the states", "program": "our DFT code", "known_error": "In our tests on 61 crystals, our DFT code and VASP agreed within 0.05 eV on a centre and 1 point on a share nine times in ten, but another choice of orbitals often changes a share by 10 to 60% of itself, and typically moves a centre by 0.1 eV, or by 0.3 for an early metal's d and 0.7 for a metal's p."}, "notes": ["Our DFT code projects the states on free atoms' orbitals, made orthogonal by Löwdin's method, and our own script averages over energy, so counts and shares are approximate.", "A shell's centre is the mean energy of the middle 80% of its filled states, over all its element's atoms, and its marks are the means around their 10% and 90% points. Its count includes its share of the bonds, so a formally empty shell has one too.", "Energies are from the Fermi level, and states are counted down to −12 eV, or −17 for V 3d, Ga 4s and Ga 4p. A shell may have gaps between its marks, so its centre is a mean and needn't be a level. Weight in a distant band can pull a mark far out, and the centre too.", "Densities of states are of both spins, and are converged to about 5%, except beside narrow peaks and in dips. Those at the Fermi level are averaged over about 0.1 eV, so beside a steep edge they take in its tail.", "The rest of the states lies in shells that aren't named, such as most elements' outer s, or in no orbital, as between the atoms. Most metals' empty p shells aren't projected on, so their neighbours' counts and shares take in part of that weight.", "The remaining notes are on the crystal's structure and ground state.", "r²SCAN puts the magnetic metals Cr, Fe and Co too low in energy beside many of their compounds, so one that has been made can seem unstable, most of all where that element is among its competing phases.", "r²SCAN can give a metal moments that are too large, or that the real one lacks, and can choose the wrong order."], "caution": "The crystal's structure or ground state is in some doubt; see the notes after the results.", "values": {"filled_shells": {"V 3d": {"electrons_per_atom": 3.9, "centre_eV": -2.34, "lower_mark_eV": -4.5, "upper_mark_eV": -0.7}, "Fe 3d": {"electrons_per_atom": 6.8, "centre_eV": -2.72, "lower_mark_eV": -4.5, "upper_mark_eV": -0.9}, "Ga 4s": {"electrons_per_atom": 1.3, "centre_eV": -7.83, "lower_mark_eV": -9.4, "upper_mark_eV": -3.5}, "Ga 4p": {"electrons_per_atom": 2.9, "centre_eV": -3.74, "lower_mark_eV": -6.1, "upper_mark_eV": -1.0}}, "states_at_the_fermi_level_per_eV_per_atom": 0.6, "mean_states_per_eV_per_atom_in_ranges_from_the_fermi_level": {"−1.5 to 0 eV": 0.82, "−0.3 to 0 eV": 0.57, "0 to 0.3 eV": 0.68, "0 to 1.5 eV": 0.87}, "shares_at_the_fermi_level_percent": {"Fe 3d": 62, "V 3d": 23, "Ga 4p": 7, "Ga 4s": 1, "the rest": 8}, "states_at_the_fermi_level_per_eV_per_atom_of_its_element": {"V 3d": 0.68, "Fe 3d": 0.61, "Ga 4s": 0.021, "Ga 4p": 0.21}}, "structure": {"cell": {"a": 4.217, "b": 13.99, "c": 4.202}, "sites": [["V", "4c", 0, 0.1522, 0.25], ["Fe", "4c", 0, 0.5452, 0.25], ["Fe", "4c", 0, 0.7497, 0.25], ["Fe", "4c", 0, 0.9538, 0.25], ["Ga", "4c", 0, 0.353, 0.25]], "relaxed_in": "r²SCAN", "starting_structure": "a calculated one from the Alexandria database"}, "ground_state": {"method": "r²SCAN", "program": "our DFT code", "energy_above_hull_meV_per_atom": 29, "magnetic_order": "ferrimagnetic", "kind_of_order_is_decided_in_this_method": false}, "notes_on_the_results": {"notes": ["Within 1.5 eV of the Fermi level the density of states, per eV and atom and averaged over about 0.1 eV, is highest (1.59) at the upper end of that range. Within 1.5 eV of the Fermi level it is lowest (0.42) at +0.65 eV.", "The remaining notes are on the crystal's structure and ground state.", "The magnetic order is undecided, since the lowest states are too close to rank with confidence."]}, "run_times": {"this_property": ["Our DFT code, r²SCAN single point with density of states (10 atoms, 9×9×9 k-mesh, 16×16×16 k-mesh for the density of states, spin-polarised): 1.8 min on 16 vCPUs (AMD EPYC)."]}}